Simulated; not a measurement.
{"formula": "TmRh3C", "space_group": "Pm-3m", "property": "pair of antisites", "of": {"defect": "Rh and Tm on each other's sites", "ends_as": "another defect, in which an exchanged atom lies far from the site that it was given", "charge": 0}, "method": {"name": "r²SCAN supercell, relaxed in a fixed cell", "program": "our DFT code", "known_error": "It wasn't checked against measurement; in our tests larger cells changed it by up to 0.52 eV, and may change it by more where the two atoms aren't neighbours or leave their sites."}, "notes": ["Two nearby atoms of unlike elements, from among Rh and Tm, were exchanged in a supercell of 60 atoms that repeats every 10.1 Å, and all atoms were relaxed in the fixed cell.", "The remaining notes are on the crystal's structure and ground state.", "Tm is calculated as trivalent, with its 4f electrons held in the core, so their moment and levels are left out. Its PAW file is pslibrary's, regenerated with an added f projector that was set by agreement with VASP."], "values": {"energy_to_exchange_two_nearby_atoms_eV": 4.88}, "structure": {"cell": {"a": 4.122}, "sites": [["Tm", "1a", 0, 0, 0], ["Rh", "3c", 0, 0.5, 0.5], ["C", "1b", 0.5, 0.5, 0.5]], "relaxed_in": "r²SCAN", "starting_structure": "a calculated one from the Materials Project"}, "ground_state": {"method": "r²SCAN", "program": "our DFT code", "energy_above_hull_meV_per_atom": 30, "magnetic_order_without_4f_moments": "none"}, "notes_on_the_results": {"notes": ["The pair is Rh–Tm (2.91 Å), whose exchange takes 4.88 eV.", "The exchanged Tm ends 1.3 Å from the site that it was given, so the energy is that of what the swap turns into, and not of a plain pair of antisites. The distances that shorten by 0.4 Å or more, to under 3.6 Å, are 1 Rh–Tm from 2.91 to 2.37 Å, 2 Rh–Tm from 4.12 to 3.12 Å, 1 Rh–Tm from 4.12 to 3.37 Å and 2 C–Rh from 3.57 to 2.85 Å. In all, 1 Rh and 1 Tm move by 0.7 to 1.3 Å.", "A learned potential (PET-OMat) gave DFT its first guess, and found no other low minimum by pushing the atoms around this pair, leaving aside any in which it goes back."]}, "run_times": {"this_property": ["The learned potential PET-OMat, relaxations of a supercell with an antisite pair (60 atoms, 1 defect position): 28 s on 16 vCPUs (AMD EPYC).", "Our DFT code, r²SCAN relaxation in a fixed cell, 2 runs (60 atoms, 3×3×3 k-mesh): 3.3 min (11 steps) and 4.1 min (5 steps) on 16 vCPUs (AMD EPYC).", "Our DFT code, r²SCAN single point, 2 runs (60 atoms): 3.4 min (3×3×3 k-mesh, spin-polarised) and 6.9 min (192 k-points) on 16 vCPUs (AMD EPYC).", "Our DFT code, r²SCAN single point, 2 runs (5 atoms): 8 s (324 k-points) and 29 s (2,304 k-points) on 4 vCPUs (AMD EPYC).", "Together these used 4.9 vCPU-hours.", "Its runs, timed or not, include those on the perfect crystal."]}}